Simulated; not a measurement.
{"formula": "C14H12Br2CoO6", "space_group": "C2/c", "property": "band gap", "method": {"name": "HSE06, without phonons or spin–orbit coupling", "program": "dft", "known_error": "In our tests on 44 magnetic insulators of 3d metals, HSE06 missed the measured gap, mostly an edge of absorption, by 0.7 eV on average, and was usually too wide."}, "notes": ["Excitations within a partly filled d shell can absorb light far below this gap.", "The remaining notes are on the crystal's structure and ground state.", "r²SCAN+rVV10 can choose the wrong magnetic order, or give one to a crystal that really has none."], "caution": "The crystal's structure or ground state is in some doubt; see the notes after the results.", "values": {"band_gap_eV": 2.88, "gap_type": "direct", "valence_top_at": "Γ", "conduction_bottom_at": "Γ", "least_direct_gap_eV": 2.88}, "structure": {"cell": {"a": 29.37, "b": 4.564, "c": 11.573, "beta": 104.75}, "sites": [["Co", "4a", 0, 0, 0], ["H", "8f", -0.0018, 0.4193, 0.1522], ["H", "8f", 0.0434, 0.4561, 0.1149], ["H", "8f", 0.0746, 0.2429, 0.775], ["H", "8f", 0.1303, 0.433, 0.1403], ["H", "8f", 0.1395, 0.014, 0.2783], ["H", "8f", 0.1975, 0.3573, 0.0518], ["C", "8f", 0.0664, 0.1299, 0.8511], ["C", "8f", 0.095, 0.254, 0.5093], ["C", "8f", 0.0986, 0.0942, 0.4056], ["C", "8f", 0.1322, 0.4482, 0.5605], ["C", "8f", 0.1373, 0.1406, 0.3562], ["C", "8f", 0.1697, 0.4907, 0.5112], ["C", "8f", 0.1718, 0.3376, 0.4076], ["O", "8f", 0.0248, 0.3027, 0.1425], ["O", "8f", 0.031, 0.2126, 0.883], ["O", "8f", 0.0599, 0.2284, 0.5579], ["Br", "8f", 0.2233, 0.406, 0.3397]], "relaxed_in": "r²SCAN+rVV10", "starting_structure": "a measured one from the Crystallography Open Database"}, "ground_state": {"method": "r²SCAN+rVV10", "program": "dft", "energy_above_hull_meV_per_atom": 250, "band_gap_eV": 1.42, "magnetic_order": "ferromagnetic", "kind_of_order_is_decided_in_this_method": false}, "notes_on_the_results": {"notes": ["Both edges belong to the majority spin.", "The remaining notes are on the crystal's structure and ground state.", "Its volume ends 5% smaller than in the measured structure from which it began. The calculation leaves out thermal and zero-point expansion.", "The magnetic order is undecided, since the lowest states are too close to rank with confidence."]}, "run_times": {"this_property": ["HSE06 single point with band energies (70 atoms, 15 k-points, bands at 5 k-points, spin-polarised): 2.2 min on 32 vCPUs (Intel Xeon)."]}}